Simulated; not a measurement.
{"material": "amorphous As₂₁Se₇₉", "family": "selector and phase-change alloys", "design": {"base": "Se", "second": "As", "second_percent": 21, "third": null, "third_percent": 0, "fourth": null, "fourth_percent": 0}, "nominal_atomic_percent": {"As": 21.0, "Se": 79.0}, "method": "One cell of this glass, which learned potentials quenched from the melt and DFT then relaxed. One cell's values scatter about the glass's. The melts were cooled under a load, which was chosen to bring six trial glasses near their measured densities. So fast a quench leaves more disorder than a real glass has, and the composition may really crystallise or unmix. VASP then calculated the cells in r²SCAN+rVV10 at one k-point, without spin. A learned potential proposes how the ions follow a strain or a field, and directions in which it slides are pinned. That can leave one cell's modulus a fifth too high. The moduli are Voigt's averages, an upper bound. Neighbours are counted within 0.4 Å of the sum of their covalent radii but not across four-membered rings, and their means are over the atoms. The mean bond length averages each kind of bond's median. The formation energy is from the elements' crystals and molecules, with no correction. The electrons' responses are plain r²SCAN's. The spectrum is of independent electrons on a finer mesh, with the empty bands raised by HSE06's shift. Tauc's line is fitted where α is 100,000 to 400,000 per cm. The index is at 1550 nm, from that spectrum alone. The index leaves out the defects' absorption, below the Tauc gap or under 0.25 eV in r²SCAN. A nearly gapless cell's index can be a fifth from the others'.", "check_against_measurements": {"summary": "Against measurements on chalcogenide films and glasses, this method's mean error, and its root-mean-square error in a change, were: density 3% low and 4% (32 cases, and 1 with no value); Young's modulus 14% low and 20% (32 cases); index 7% high and 11% (18 cases); dielectric constant κ 4% high and 24% (8 cases, and 2 with no value); Tauc gap 22% low and 29% (27 cases). Over amorphous materials of all sorts, they were 1% high and 2% for 50 bond lengths, and 1% high and 13% for 53 coordination numbers. Between like materials the Tauc gap did no better than predicting no change. There were too few cases to judge dielectric constant κ. No formation energy or thermal conductivity was compared.", "properties": {"density": {"bar": "met", "least_change_taken_as_resolved": "10%"}, "Young's modulus": {"bar": "missed, with an error in a change of 20%, against a bar of 13% and 44% for predicting no change", "least_change_taken_as_resolved": "22%"}, "refractive index": {"bar": "missed, with an error in a change of 11%, against a bar of 3.5% and 22% for predicting no change", "least_change_taken_as_resolved": "13%"}, "mean bond length": {"bar": "missed, with an error in a change of 2.7% among films, against a bar of 2% and 22% for predicting no change", "least_change_taken_as_resolved": "4%"}, "mean coordination number": {"bar": "missed, with an error in a change of 13% (15% among films), against a bar of 10% and 69% for predicting no change", "least_change_taken_as_resolved": "17%"}}, "failed": {"Tauc gap, between like materials": "an error in a change of 29%, against a bar of 9% and 24% for predicting no change"}}, "atoms_in_the_cell": {"As": 20, "Se": 77}, "density_g_per_cm3": 4.313, "youngs_modulus_gpa": 14.636, "mean_coordination": 2.186, "mean_bond_length_angstrom": 2.397, "formation_energy_ev_per_atom": 0.037, "bulk_modulus_gpa": 12.223, "shear_modulus_gpa": 5.627, "failures": [], "structure_from_the_learned_potential": {"cubic_cell_side_angstrom": 14.232, "positions_angstrom": {"As": [[0.482, 2.48, 7.46], [3.165, 7.141, 1.769], [12.464, 7.152, 8.463], [6.634, 2.912, 3.575], [7.45, 6.223, 7.911], [11.09, 11.049, 9.967], [0.789, 5.221, 9.341], [1.289, 2.174, 0.669], [11.886, 4.852, 11.287], [3.243, 3.61, 3.398], [2.37, 10.209, 3.282], [9.978, 4.49, 2.684], [8.569, 14.072, 2.294], [11.635, 11.455, 1.027], [2.235, 5.619, 12.838], [8.426, 0.864, 8.254], [5.242, 5.912, 5.364], [8.607, 12.474, 11.783], [13.186, 10.829, 4.358], [11.552, 1.965, 7.999]], "Se": [[11.016, 5.315, 9.067], [7.866, 5.651, 10.249], [3.257, 13.854, 7.034], [4.622, 2.613, 13.238], [3.285, 8.551, 7.737], [11.121, 2.365, 2.601], [14.197, 6.139, 13.628], [4.991, 13.793, 8.734], [10.679, 8.4, 7.38], [10.181, 8.872, 10.517], [8.999, 12.107, 9.416], [1.799, 10.197, 7.005], [2.256, 6.623, 10.593], [3.787, 0.211, 10.577], [10.132, 1.386, 13.369], [12.832, 6.987, 11.89], [10.739, 13.408, 12.615], [12.695, 14.06, 8.038], [12.236, 9.635, 2.493], [12.131, 7.171, 4.81], [12.089, 2.8, 4.711], [5.366, 9.462, 8.404], [8.819, 6.004, 13.599], [0.75, 12.028, 3.288], [9.94, 1.869, 9.795], [1.199, 8.574, 1.958], [2.339, 2.159, 12.708], [3.554, 12.514, 12.019], [2.89, 1.233, 2.058], [13.585, 6.313, 6.502], [2.362, 3.644, 8.397], [8.722, 4.013, 0.668], [8.305, 4.256, 6.768], [5.219, 9.271, 10.735], [11.474, 5.985, 1.526], [0.406, 13.184, 12.668], [1.293, 1.585, 5.377], [5.222, 4.249, 2.164], [1.876, 5.142, 1.447], [5.697, 5.411, 11.057], [7.828, 8.375, 4.64], [12.012, 10.046, 13.318], [9.87, 11.728, 5.203], [9.399, 10.704, 1.56], [11.812, 10.433, 7.725], [0.489, 0.602, 8.964], [1.342, 9.612, 12.131], [2.963, 5.904, 4.901], [7.742, 7.031, 2.795], [7.408, 0.313, 11.29], [3.52, 7.542, 13.583], [4.617, 13.829, 5.189], [1.132, 11.421, 8.889], [8.14, 13.165, 4.51], [9.991, 1.065, 6.419], [13.827, 0.396, 0.047], [3.721, 11.221, 1.569], [4.838, 11.401, 5.125], [6.705, 8.455, 1.167], [6.574, 6.777, 13.755], [6.876, 2.618, 7.651], [5.67, 11.37, 2.988], [13.905, 3.64, 10.775], [7.769, 1.184, 13.406], [5.137, 5.69, 7.79], [6.363, 0.785, 2.334], [7.893, 12.314, 0.743], [13.24, 6.028, 3.022], [9.726, 9.459, 12.757], [0.115, 3.339, 4.265], [11.83, 12.837, 4.461], [4.82, 2.619, 5.121], [5.56, 8.371, 5.314], [0.591, 11.074, 13.867], [14.186, 9.901, 10.26], [5.3, 3.044, 11.05], [5.565, 11.373, 11.734]]}}, "structure_relaxed_by_dft": {"cubic_cell_side_angstrom": 14.29, "positions_angstrom": {"As": [[0.608, 2.395, 7.632], [3.032, 7.333, 1.594], [12.636, 7.358, 8.35], [6.476, 2.622, 3.741], [7.704, 6.333, 8.045], [11.142, 11.373, 9.917], [0.855, 5.22, 9.268], [1.276, 2.101, 0.662], [11.951, 4.998, 11.233], [3.201, 3.633, 3.59], [2.184, 10.277, 3.171], [10.068, 4.167, 2.978], [8.379, 14.044, 2.308], [11.843, 11.732, 0.885], [2.137, 5.656, 12.816], [8.4, 0.994, 8.555], [5.439, 5.656, 5.436], [8.567, 12.624, 11.793], [13.151, 10.948, 4.297], [11.587, 1.946, 8.127]], "Se": [[11.115, 5.586, 9.037], [7.933, 5.736, 10.42], [3.141, 13.646, 6.995], [4.585, 2.804, 13.254], [3.292, 8.568, 7.486], [11.188, 2.037, 2.954], [14.195, 6.232, 13.683], [4.909, 14.004, 8.617], [10.9, 8.702, 7.287], [10.312, 9.164, 10.486], [8.952, 12.29, 9.417], [1.458, 10.017, 7.016], [2.16, 6.719, 10.595], [3.765, 0.353, 10.501], [9.97, 1.357, 13.579], [12.901, 7.103, 11.921], [10.671, 13.556, 12.706], [12.77, 14.109, 8.282], [12.186, 9.831, 2.387], [12.245, 7.297, 4.691], [12.165, 2.694, 4.999], [5.072, 9.926, 8.096], [8.598, 5.045, 13.79], [0.653, 12.164, 3.229], [9.998, 2.078, 9.96], [1.019, 8.749, 1.692], [2.388, 2.083, 12.723], [3.651, 12.715, 12.006], [2.7, 0.999, 2.036], [13.631, 6.328, 6.391], [2.488, 3.554, 8.582], [8.466, 3.499, 1.261], [8.444, 4.318, 6.881], [4.968, 9.457, 10.441], [11.342, 5.601, 1.506], [0.465, 13.292, 12.506], [1.329, 1.479, 5.515], [5.22, 4.145, 2.358], [1.939, 5.233, 1.468], [5.736, 5.606, 11.148], [7.695, 8.533, 4.874], [12.193, 10.325, 13.247], [9.844, 11.712, 5.129], [9.616, 11.071, 1.589], [11.948, 10.768, 7.727], [0.578, 0.508, 9.149], [1.351, 9.733, 12.192], [3.093, 5.706, 5.064], [9.04, 7.432, 3.271], [7.259, 0.405, 11.388], [3.537, 7.53, 13.515], [4.592, 13.633, 5.195], [1.259, 11.415, 8.845], [8.064, 13.094, 4.533], [9.984, 0.875, 6.716], [13.815, 0.522, 13.955], [3.676, 11.411, 1.641], [4.73, 11.2, 5.137], [8.355, 8.265, 1.172], [7.01, 6.636, 0.143], [6.937, 2.715, 7.653], [5.583, 10.911, 3.026], [13.956, 3.744, 10.767], [7.6, 1.163, 13.547], [5.34, 6.032, 7.865], [6.122, 0.595, 2.379], [7.821, 12.343, 0.676], [13.186, 6.004, 2.895], [9.882, 9.853, 12.693], [0.098, 3.211, 4.428], [11.798, 12.946, 4.518], [4.617, 2.398, 5.242], [5.523, 7.833, 4.384], [0.702, 11.308, 13.899], [14.239, 10.134, 10.371], [5.277, 3.266, 11.048], [5.554, 11.447, 11.49]]}}, "run_times": ["melt and quench on a learned NEP in LAMMPS, and an anneal on PET-MAD-S 1.6, 6 runs (97 to 104 atoms): 1,026 to 1,146 s each on 4 vCPUs (AMD EPYC).", "r²SCAN+rVV10 relaxation in VASP, 6 runs (97 to 104 atoms): 433 to 1,621 s each on 16 vCPUs (AMD EPYC, Intel Xeon).", "r²SCAN response to a field in VASP, 3 runs (97 to 104 atoms): 1,395 to 2,307 s each on 16 vCPUs (AMD EPYC, Intel Xeon).", "r²SCAN+rVV10 force constants in VASP, 3 runs (97 to 104 atoms): 516 to 942 s each on 16 vCPUs (AMD EPYC, Intel Xeon).", "r²SCAN+rVV10 elastic constants in VASP, 6 runs (97 to 104 atoms): 939 to 1,860 s each on 16 vCPUs (AMD EPYC, Intel Xeon).", "HSE06 levels in VASP, 4 runs (97 to 104 atoms): 166 to 419 s each on 16 vCPUs (AMD EPYC, Intel Xeon).", "r²SCAN optical spectrum in VASP, 4 runs (97 to 104 atoms): 440 to 786 s each on 16 vCPUs (AMD EPYC, Intel Xeon).", "r²SCAN response to a field in VASP, with no result: 66 s on 16 vCPUs (Intel Xeon)."]}